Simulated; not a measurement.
{"formula": "CsSmMnSe3", "space_group": "Cmcm", "property": "lattice thermal conductivity", "of": {"temperature_K": 300}, "method": {"name": "the phonons' Boltzmann equation with three-phonon, four-phonon and isotope scattering but none by spins, and wave-like tunnelling between branches, on forces from r²SCAN+rVV10", "program": "Our DFT code, phono3py 4.13 and FourPhonon 1.3, with our own scripts for the force constants", "known_error": "In our test of r²SCAN near 300 K on 44 crystals that are bonded in three dimensions, it lay typically 13% above single crystals' measured values and 50% above polycrystals', and one in ten was off by a factor of 2. None of those was a metal or a magnet, or held hydrogen."}, "notes": ["The conductivity is a mean over directions, for the perfect lattice as it is at 0 K, whether or not that survives to this temperature.", "The force constants were fitted to the forces in 58 randomly displaced supercells, with Born charges found by perturbation theory in our DFT code with PBEsol+U, on the crystal as relaxed in that, with a U of 3.9 eV on Mn.", "The strongest bonds set the cubic forces' share, which says little of a loosely held atom.", "The carriers' medians are weighted by the heat that each mode carries, and that of the free path needn't be the product of the other two. These medians follow whichever modes still carry the heat, so more scattering can raise them.", "The carriers' speed along a direction is only its part that way, and the figures that name no direction are of the mean.", "Branches are counted from the lowest at each wavevector.", "The phonons' mesh has 750 wavevectors, and a listed mode's share of the heat is that of all its equivalent wavevectors together. The modes nearest Γ also stand for the longer waves that the mesh misses, so their shares, and those of the lowest frequencies, depend on the mesh.", "Tunnelling between branches is in the conductivity, and is left out of the shares of the heat and of the medians.", "The 4f levels of Sm, which scatter phonons and hold heat in a real crystal, are left out.", "An element's sites are numbered in the order in which the structure lists them.", "The heat capacity and the diffusivity too are the vibrations' alone.", "Wavevectors q are in the reciprocal axes of the conventional cell.", "Our tests of these vibrations against measurement had no crystal with a partly filled 4f shell in the core.", "The remaining notes are on the crystal's structure and ground state.", "Sm is calculated as trivalent, with its 4f electrons held in the core, so their moment and levels are left out. Its PAW file is pslibrary's, regenerated with an added f projector that was set by agreement with VASP.", "Sm's empty 4f level may really lie below the conduction band, and narrow the gap.", "Without a U, the gap in r²SCAN+rVV10 of a compound with moments on an open d shell can be several times too narrow.", "r²SCAN+rVV10 can choose the wrong magnetic order, or give one to a crystal that really has none."], "structure": {"cell": {"a": 4.231, "b": 15.733, "c": 11.189}, "sites": [["Cs", "4c", 0, 0.2606, 0.25], ["Sm", "4a", 0, 0, 0], ["Mn", "4c", 0, 0.5403, 0.25], ["Se", "4c", 0, 0.947, 0.25], ["Se", "8f", 0, 0.3786, 0.5593]], "relaxed_in": "r²SCAN+rVV10", "starting_structure": "a measured one from the Crystallography Open Database"}, "values": {"conductivity_W_per_m_K": 1.4, "conductivity_by_axis_W_per_m_K": {"a": 2.3, "b": 0.66, "c": 1.3}, "isotopically_pure_conductivity_W_per_m_K": 1.4, "conductivity_in_100_nm_grains_W_per_m_K": 1.1, "conductivity_by_axis_within_one_100_nm_grain_W_per_m_K": {"a": 1.8, "b": 0.47, "c": 1.1}, "frequency_below_which_heat_is_carried_in_100_nm_grains_cm-1": {"50%": 49, "90%": 142}, "percent_of_heat_by_the_lowest_three_branches_in_100_nm_grains": 39, "lattice_thermal_diffusivity_mm2_per_s": 1.1, "isochoric_heat_capacity_MJ_per_m3_K": 1.29, "heat_carriers": {"median_free_path_nm": 12, "median_speed_km_per_s": 1.4, "median_lifetime_ps": 9.1, "percent_of_heat_capacity_that_carries_half_the_heat": 2.8}, "heat_carriers_along_the_best_direction": {"median_speed_km_per_s": 1.2, "median_lifetime_ps": 8.3, "percent_of_heat_capacity_that_carries_half_the_heat": 2.3}, "heat_carriers_along_the_worst_direction": {"median_speed_km_per_s": 1.1, "median_lifetime_ps": 16, "percent_of_heat_capacity_that_carries_half_the_heat": 0.28}, "frequency_below_which_heat_is_carried_cm-1": {"50%": 42, "90%": 132}, "percent_of_heat_by_frequency_cm-1": {"0 to 20": 24, "20 to 40": 24, "40 to 60": 21, "60 to 80": 9, "80 to 100": 8, "100 to 120": 2, "120 to 140": 3, "140 to 160": 2, "160 to 180": 2, "over 180": 4}, "percent_of_heat_by_branch": {"1": 13, "2": 15, "3": 22, "4": 8, "5": 5, "6": 4, "7 to 36": 34}, "modes_that_carry_the_most_heat": [{"branch": 3, "at": "q = (1/15, 0, 0)", "equivalent_wavevectors": 2, "frequency_cm-1": 18, "speed_km_per_s": 3.3, "lifetime_ps": 87, "percent_of_heat": 4.1}, {"branch": 2, "at": "q = (1/15, 0, 1/5)", "equivalent_wavevectors": 4, "frequency_cm-1": 18, "speed_km_per_s": 2.1, "lifetime_ps": 60, "percent_of_heat": 2.0}, {"branch": 3, "at": "q = (0, 1/5, 0)", "equivalent_wavevectors": 2, "frequency_cm-1": 11, "speed_km_per_s": 2.5, "lifetime_ps": 88, "percent_of_heat": 1.8}, {"branch": 2, "at": "q = (1/15, 0, 0)", "equivalent_wavevectors": 2, "frequency_cm-1": 11, "speed_km_per_s": 2.1, "lifetime_ps": 88, "percent_of_heat": 1.7}, {"branch": 3, "at": "q = (1/15, 1/5, 0)", "equivalent_wavevectors": 4, "frequency_cm-1": 21, "speed_km_per_s": 3.2, "lifetime_ps": 23, "percent_of_heat": 1.6}, {"branch": 1, "at": "q = (1/15, 1/5, 0)", "equivalent_wavevectors": 4, "frequency_cm-1": 11, "speed_km_per_s": 1.6, "lifetime_ps": 86, "percent_of_heat": 1.6}, {"branch": 2, "at": "q = (0, 0, 1/5)", "equivalent_wavevectors": 2, "frequency_cm-1": 13, "speed_km_per_s": 2.1, "lifetime_ps": 66, "percent_of_heat": 1.4}, {"branch": 2, "at": "q = (1/15, 1/5, 1/5)", "equivalent_wavevectors": 8, "frequency_cm-1": 20, "speed_km_per_s": 2.0, "lifetime_ps": 28, "percent_of_heat": 1.4}], "heat_capacity_weighted_anharmonic_linewidth_percent_of_frequency": 1.9, "cubic_forces_at_classical_thermal_displacements_percent_of_harmonic": 21, "four_phonon_percent_of_heat_carrying_phonons_scattering": 14, "tunnelling_percent_of_conductivity": 5}, "ground_state": {"method": "r²SCAN+rVV10", "program": "our DFT code", "energy_above_hull_meV_per_atom": 0, "magnetic_order_without_4f_moments": "antiferromagnetic"}, "notes_on_the_results": {"notes": ["The forces are those of the antiferromagnetic state that was calculated, at 0 K. Its spins then have less symmetry than the crystal, so the fit averages the force constants over their domains, and misses the harmonic forces by 0.4%. Heat that the spins carry is left out, and so is their scattering of phonons. That scattering would lower the lattice's part, above all where the spins are disordered. In our test at 300 K, MnF₂, MnO and MnTe, and NiO and Fe₂O₃ with a U, came out at 0.7 to 1.4 times their measured conductivities, but Cr₂O₃ at 3.4 times.", "The conductivity would be 19% higher without four-phonon scattering, and 2% lower in the relaxation-time approximation.", "Our own correction for the longest sound waves, which phono3py's mesh samples poorly, gives 9% of the conductivity.", "The grains' walls are taken to scatter every phonon. The conductivity in grains includes 0.07 W/(m K) of tunnelling, which was calculated again with the walls' scattering added to the modes' widths. The values by axis within one grain include tunnelling.", "Tunnelling isn't calculated again for the mean values without four-phonon scattering and with one isotope of each element, but is held at 0.07 W/(m K).", "By the fitted force constants, the lowest optical mode at Γ is 35 cm⁻¹, with 39% of its kinetic energy on Cs, 32% on Sm and 27% on Se (19% on Se2); and the lowest mode of the waves that double the cell, at q = (0, 0, 1/2), is 20 cm⁻¹, moving the atoms mostly along b, with 39% of its kinetic energy on Se (28% on Se2 and 11% on Se1), 29% on Cs and 25% on Sm. Under 40 cm⁻¹ the fit can be off by tens of cm⁻¹, and can hide a weak instability. A mode can be low because its atoms are heavy, so these shares needn't show which atom is held most loosely.", "A separate calculation of its harmonic spectrum, by frozen waves, found no imaginary mode at its own wavevectors."]}, "run_times": {"this_property": ["Drawing of randomly displaced supercells: 2 s on 4 vCPUs (AMD EPYC).", "Our DFT code, r²SCAN+rVV10 single point, 62 runs (spin-polarised): from 47 s (72 atoms, 4 k-points) to 5.5 min (120 atoms, 2×2×2 k-mesh) on 16 vCPUs (AMD EPYC), summing to 99 min.", "Our DFT code, PBEsol+U single point (24 atoms, 12 k-points, spin-polarised): 52 s on 4 vCPUs (AMD EPYC).", "Our DFT code, PBEsol+U single point (24 atoms, 60 k-points, spin-polarised): 39 s on 16 vCPUs (AMD EPYC).", "Our DFT code, PBEsol+U relaxation (24 atoms, 12 k-points, spin-polarised, 6 steps): 1.7 min on 16 vCPUs (AMD EPYC).", "Our DFT code, PBEsol+U single point with band energies, 2 runs (24 atoms, 60 k-points, spin-polarised): 47 s (bands at 26 k-points) and 81 s (bands at 50 k-points) on 16 vCPUs (AMD EPYC).", "Our DFT code, PBEsol+U DFPT permittivity and Born charges with their ground state (24 atoms, 24 k-points, 192-point k-mesh for the field's response in a reduced basis, spin-polarised): 18 min on 32 vCPUs (Intel Xeon).", "phono3py and FourPhonon, phonon Boltzmann transport with three-phonon scattering and randomly sampled four-phonon processes, after a fit of force constants to given forces (12 atoms, 750 three-phonon q-points): 4.5 min on 16 vCPUs (AMD EPYC).", "Together these used 39 vCPU-hours."]}}